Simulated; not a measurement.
{"material": "amorphous Lu₀.₈B₀.₂O₁.₅ on GaN", "family": "amorphous insulators on GaN and silicon carbide", "design": {"channel": "GaN", "host": "Lu", "guest": "B", "share": 0.2, "nitrogen": 0}, "what": "one periodic stack of amorphous Lu₀.₈B₀.₂O₁.₅ and GaN(0001), with two interfaces", "formula": "Ga120Lu35B9H18N120O75", "method": "Quenched from the melt with the learned potential PET-MAD, and partly relaxed in r²SCAN with the channel's inner planes held. The barriers use this stack's line-up, HSE06 edges for the channel, and dielectric-dependent PBE0 edges for the vibrating glass. The channel is two mirrored halves, whose backs are capped with hydrogen and face each other across a gap.", "check_against_measurements": {"summary": "Barriers for holes were compared with 18 photoemission values from three groups, mostly of simple oxides on GaN. A change of insulator within one group's values was 0.63 eV off, against 1.03 eV for predicting no change, but among the metal oxides alone it was hardly better than predicting no change. Barriers for electrons failed the same check (1.6 eV off, no better than no change), and oxynitrides, the interface's own dipole and the other properties are unchecked.", "properties": {"barrier for holes": {"bar": "missed, with an error in a change of 0.63 eV, where 0.5 was allowed and predicting no change gives 1.03", "least_change_taken_as_resolved": "0.65 eV"}}, "failed": {"barrier for electrons": "an error in a change of 1.63 eV, against a bar of 0.50 and 1.60 for predicting no change"}}, "known_limit": "Against 12 measured cases on GaN and SiC, ten of this method's conduction edges were within about 0.8 eV, as often high as low. MgO's was about 3 eV too low, and that of an oxide of Al and Ti 1.5 eV too high. So a change in the barrier for electrons between insulators was no better than predicting none.", "caveats": ["By our own rule, a cell is partly crystallised if its cations' strongest Bragg peak is over half a perfect crystal's. Glassy ones have 0.15 to 0.4 of it, and some lie between.", "The hybrid's gaps of these glasses can miss those of real films by about 2 eV either way. Silica's is 9.9 eV against a measured 8.9 (Afanas'ev and Stesmans, 2000), and MgO's barriers on GaN are 2.3 eV for holes and 0.1 for electrons, against a measured 1.2 and 2.8 (Supardan and colleagues, 2019)."], "quench_ps": 13.8, "partly_crystallised": false, "strongest_bragg_peak_of_the_cations": 0.218, "barriers_ev": {"electrons": 2.218, "holes": 0.783}, "r2scan_gap_at_one_k_point_ev": 1.99, "largest_force_left_ev_angstrom": 0.043, "structure_from_learned_potential": {"lattice_angstrom": [[9.567, 5.524, 0.0], [-9.567, 5.524, 0.0], [0.0, 0.0, 45.274]], "sites_fractional": [["Ga", 0.9999, 0.5051, 0.6167], ["Ga", 0.1651, 0.8299, 0.6181], ["Ga", 0.9976, 0.0004, 0.6201], ["Ga", 0.1662, 0.3412, 0.6196], ["Ga", 0.3271, 0.6662, 0.6205], ["Ga", 0.325, 0.1632, 0.6209], ["Ga", 0.4957, 0.5023, 0.6193], ["Ga", 0.6628, 0.8353, 0.6207], ["Ga", 0.4966, 0.0024, 0.6187], ["Ga", 0.6657, 0.3321, 0.6219], ["Ga", 0.827, 0.6634, 0.6187], ["Ga", 0.8307, 0.1652, 0.6195], ["N", 0.1664, 0.6682, 0.6034], ["N", 0.3285, 0.0, 0.6055], ["N", 0.1631, 0.1695, 0.6061], ["N", 0.3321, 0.5045, 0.605], ["N", 0.4952, 0.833, 0.6063], ["N", 0.4962, 0.3314, 0.6074], ["N", 0.6627, 0.6691, 0.6053], ["N", 0.831, 0.9989, 0.6059], ["N", 0.6649, 0.1673, 0.6054], ["N", 0.8282, 0.4981, 0.6051], ["N", 0.9984, 0.833, 0.6061], ["N", 0.9957, 0.3338, 0.6053], ["Ga", 0.1674, 0.6671, 0.5612], ["Ga", 0.3329, 0.0004, 0.5622], ["Ga", 0.1665, 0.1672, 0.5628], ["Ga", 0.3332, 0.5009, 0.5622], ["Ga", 0.4993, 0.8328, 0.5628], ["Ga", 0.4998, 0.3329, 0.5633], ["Ga", 0.6659, 0.6673, 0.5624], ["Ga", 0.833, 0.9996, 0.5626], ["Ga", 0.6668, 0.1674, 0.5625], ["Ga", 0.832, 0.4992, 0.5621], ["Ga", 0.9998, 0.8334, 0.5625], ["Ga", 0.9994, 0.3329, 0.5622], ["N", 0.0, 0.5, 0.5482], ["N", 0.1667, 0.8333, 0.5482], ["N", 0.0, 0.0, 0.5482], ["N", 0.1667, 0.3333, 0.5482], ["N", 0.3333, 0.6667, 0.5482], ["N", 0.3333, 0.1667, 0.5482], ["N", 0.5, 0.5, 0.5482], ["N", 0.6667, 0.8333, 0.5482], ["N", 0.5, 0.0, 0.5482], ["N", 0.6667, 0.3333, 0.5482], ["N", 0.8333, 0.6667, 0.5482], ["N", 0.8333, 0.1667, 0.5482], ["Ga", 0.0, 0.5, 0.505], ["Ga", 0.1667, 0.8333, 0.505], ["Ga", 0.0, 0.0, 0.505], ["Ga", 0.1667, 0.3333, 0.505], ["Ga", 0.3333, 0.6667, 0.505], ["Ga", 0.3333, 0.1667, 0.505], ["Ga", 0.5, 0.5, 0.505], ["Ga", 0.6667, 0.8333, 0.505], ["Ga", 0.5, 0.0, 0.505], ["Ga", 0.6667, 0.3333, 0.505], ["Ga", 0.8333, 0.6667, 0.505], ["Ga", 0.8333, 0.1667, 0.505], ["N", 0.1667, 0.6667, 0.4909], ["N", 0.3333, 1.0, 0.4909], ["N", 0.1667, 0.1667, 0.4909], ["N", 0.3333, 0.5, 0.4909], ["N", 0.5, 0.8333, 0.4909], ["N", 0.5, 0.3333, 0.4909], ["N", 0.6667, 0.6667, 0.4909], ["N", 0.8333, 1.0, 0.4909], ["N", 0.6667, 0.1667, 0.4909], ["N", 0.8333, 0.5, 0.4909], ["N", 0.0, 0.8333, 0.4909], ["N", 1.0, 0.3333, 0.4909], ["Ga", 0.1667, 0.6667, 0.4476], ["Ga", 0.3333, 1.0, 0.4476], ["Ga", 0.1667, 0.1667, 0.4476], ["Ga", 0.3333, 0.5, 0.4476], ["Ga", 0.5, 0.8333, 0.4476], ["Ga", 0.5, 0.3333, 0.4476], ["Ga", 0.6667, 0.6667, 0.4476], ["Ga", 0.8333, 1.0, 0.4476], ["Ga", 0.6667, 0.1667, 0.4476], ["Ga", 0.8333, 0.5, 0.4476], ["Ga", 0.0, 0.8333, 0.4476], ["Ga", 1.0, 0.3333, 0.4476], ["N", 0.0, 0.5, 0.4335], ["N", 0.1667, 0.8333, 0.4335], ["N", 0.0, 0.0, 0.4335], ["N", 0.1667, 0.3333, 0.4335], ["N", 0.3333, 0.6667, 0.4335], ["N", 0.3333, 0.1667, 0.4335], ["N", 0.5, 0.5, 0.4335], ["N", 0.6667, 0.8333, 0.4335], ["N", 0.5, 0.0, 0.4335], ["N", 0.6667, 0.3333, 0.4335], ["N", 0.8333, 0.6667, 0.4335], ["N", 0.8333, 0.1667, 0.4335], ["Ga", 0.0, 0.5, 0.3903], ["Ga", 0.1667, 0.8333, 0.3903], ["Ga", 0.0, 0.0, 0.3903], ["Ga", 0.1667, 0.3333, 0.3903], ["Ga", 0.3333, 0.6667, 0.3903], ["Ga", 0.3333, 0.1667, 0.3903], ["Ga", 0.5, 0.5, 0.3903], ["Ga", 0.6667, 0.8333, 0.3903], ["Ga", 0.5, 0.0, 0.3903], ["Ga", 0.6667, 0.3333, 0.3903], ["Ga", 0.8333, 0.6667, 0.3903], ["Ga", 0.8333, 0.1667, 0.3903], ["N", 0.1667, 0.6667, 0.3761], ["N", 0.3333, 1.0, 0.3761], ["N", 0.1667, 0.1667, 0.3761], ["N", 0.3333, 0.5, 0.3761], ["N", 0.5, 0.8333, 0.3761], ["N", 0.5, 0.3333, 0.3761], ["N", 0.6667, 0.6667, 0.3761], ["N", 0.8333, 1.0, 0.3761], ["N", 0.6667, 0.1667, 0.3761], ["N", 0.8333, 0.5, 0.3761], ["N", 0.0, 0.8333, 0.3761], ["N", 1.0, 0.3333, 0.3761], ["H", 0.3333, 1.0, 0.3536], ["H", 0.1667, 0.1667, 0.3536], ["H", 0.3333, 0.5, 0.3536], ["H", 0.5, 0.8333, 0.3536], ["H", 0.6667, 0.6667, 0.3536], ["H", 0.6667, 0.1667, 0.3536], ["H", 0.8333, 0.5, 0.3536], ["H", 0.0, 0.8333, 0.3536], ["H", 1.0, 0.3333, 0.3536], ["Ga", 0.9942, 0.4963, 0.0002], ["Ga", 0.1664, 0.8313, 0.0077], ["Ga", 0.0037, 0.0002, 0.0016], ["Ga", 0.1675, 0.3339, 0.9988], ["Ga", 0.3306, 0.6621, 0.9978], ["Ga", 0.3383, 0.1663, 0.0001], ["Ga", 0.5009, 0.4987, 0.9992], ["Ga", 0.67, 0.8305, 0.998], ["Ga", 0.5006, 0.9924, 0.9983], ["Ga", 0.6673, 0.3349, 0.002], ["Ga", 0.8339, 0.666, 0.999], ["Ga", 0.8333, 0.1653, 0.0078], ["N", 0.1651, 0.6627, 0.0141], ["N", 0.3367, 0.9974, 0.0142], ["N", 0.171, 0.1688, 0.0139], ["N", 0.3325, 0.499, 0.0135], ["N", 0.5003, 0.8275, 0.0128], ["N", 0.4995, 0.3329, 0.0149], ["N", 0.6681, 0.6659, 0.0137], ["N", 0.8339, 0.9978, 0.0145], ["N", 0.6638, 0.1621, 0.0144], ["N", 0.8332, 0.5014, 0.0152], ["N", 0.9998, 0.8316, 0.0153], ["N", 0.0009, 0.3325, 0.0148], ["Ga", 0.1672, 0.6646, 0.058], ["Ga", 0.3356, 0.0016, 0.0581], ["Ga", 0.168, 0.1679, 0.0571], ["Ga", 0.3338, 0.5001, 0.0567], ["Ga", 0.5001, 0.8321, 0.0564], ["Ga", 0.4997, 0.3342, 0.0576], ["Ga", 0.6665, 0.6662, 0.0568], ["Ga", 0.8326, 0.9976, 0.0582], ["Ga", 0.6647, 0.166, 0.0582], ["Ga", 0.8335, 0.5009, 0.0577], ["Ga", 0.9982, 0.8324, 0.0586], ["Ga", 0.0021, 0.3348, 0.0583], ["N", 0.0, 0.5, 0.0715], ["N", 0.1667, 0.8333, 0.0715], ["N", 0.0, 0.0, 0.0715], ["N", 0.1667, 0.3333, 0.0715], ["N", 0.3333, 0.6667, 0.0715], ["N", 0.3333, 0.1667, 0.0715], ["N", 0.5, 0.5, 0.0715], ["N", 0.6667, 0.8333, 0.0715], ["N", 0.5, 0.0, 0.0715], ["N", 0.6667, 0.3333, 0.0715], ["N", 0.8333, 0.6667, 0.0715], ["N", 0.8333, 0.1667, 0.0715], ["Ga", 0.0, 0.5, 0.1147], ["Ga", 0.1667, 0.8333, 0.1147], ["Ga", 0.0, 0.0, 0.1147], ["Ga", 0.1667, 0.3333, 0.1147], ["Ga", 0.3333, 0.6667, 0.1147], ["Ga", 0.3333, 0.1667, 0.1147], ["Ga", 0.5, 0.5, 0.1147], ["Ga", 0.6667, 0.8333, 0.1147], ["Ga", 0.5, 0.0, 0.1147], ["Ga", 0.6667, 0.3333, 0.1147], ["Ga", 0.8333, 0.6667, 0.1147], ["Ga", 0.8333, 0.1667, 0.1147], ["N", 0.1667, 0.6667, 0.1289], ["N", 0.3333, 1.0, 0.1289], ["N", 0.1667, 0.1667, 0.1289], ["N", 0.3333, 0.5, 0.1289], ["N", 0.5, 0.8333, 0.1289], ["N", 0.5, 0.3333, 0.1289], ["N", 0.6667, 0.6667, 0.1289], ["N", 0.8333, 1.0, 0.1289], ["N", 0.6667, 0.1667, 0.1289], ["N", 0.8333, 0.5, 0.1289], ["N", 0.0, 0.8333, 0.1289], ["N", 1.0, 0.3333, 0.1289], ["Ga", 0.1667, 0.6667, 0.1721], ["Ga", 0.3333, 1.0, 0.1721], ["Ga", 0.1667, 0.1667, 0.1721], ["Ga", 0.3333, 0.5, 0.1721], ["Ga", 0.5, 0.8333, 0.1721], ["Ga", 0.5, 0.3333, 0.1721], ["Ga", 0.6667, 0.6667, 0.1721], ["Ga", 0.8333, 1.0, 0.1721], ["Ga", 0.6667, 0.1667, 0.1721], ["Ga", 0.8333, 0.5, 0.1721], ["Ga", 0.0, 0.8333, 0.1721], ["Ga", 1.0, 0.3333, 0.1721], ["N", 0.0, 0.5, 0.1862], ["N", 0.1667, 0.8333, 0.1862], ["N", 0.0, 0.0, 0.1862], ["N", 0.1667, 0.3333, 0.1862], ["N", 0.3333, 0.6667, 0.1862], ["N", 0.3333, 0.1667, 0.1862], ["N", 0.5, 0.5, 0.1862], ["N", 0.6667, 0.8333, 0.1862], ["N", 0.5, 0.0, 0.1862], ["N", 0.6667, 0.3333, 0.1862], ["N", 0.8333, 0.6667, 0.1862], ["N", 0.8333, 0.1667, 0.1862], ["Ga", 0.0, 0.5, 0.2295], ["Ga", 0.1667, 0.8333, 0.2295], ["Ga", 0.0, 0.0, 0.2295], ["Ga", 0.1667, 0.3333, 0.2295], ["Ga", 0.3333, 0.6667, 0.2295], ["Ga", 0.3333, 0.1667, 0.2295], ["Ga", 0.5, 0.5, 0.2295], ["Ga", 0.6667, 0.8333, 0.2295], ["Ga", 0.5, 0.0, 0.2295], ["Ga", 0.6667, 0.3333, 0.2295], ["Ga", 0.8333, 0.6667, 0.2295], ["Ga", 0.8333, 0.1667, 0.2295], ["N", 0.1667, 0.6667, 0.2436], ["N", 0.3333, 1.0, 0.2436], ["N", 0.1667, 0.1667, 0.2436], ["N", 0.3333, 0.5, 0.2436], ["N", 0.5, 0.8333, 0.2436], ["N", 0.5, 0.3333, 0.2436], ["N", 0.6667, 0.6667, 0.2436], ["N", 0.8333, 1.0, 0.2436], ["N", 0.6667, 0.1667, 0.2436], ["N", 0.8333, 0.5, 0.2436], ["N", 0.0, 0.8333, 0.2436], ["N", 1.0, 0.3333, 0.2436], ["H", 0.3333, 1.0, 0.2661], ["H", 0.1667, 0.1667, 0.2661], ["H", 0.3333, 0.5, 0.2661], ["H", 0.5, 0.8333, 0.2661], ["H", 0.6667, 0.6667, 0.2661], ["H", 0.6667, 0.1667, 0.2661], ["H", 0.8333, 0.5, 0.2661], ["H", 0.0, 0.8333, 0.2661], ["H", 1.0, 0.3333, 0.2661], ["O", 0.0316, 0.3305, 0.71], ["Lu", 0.2544, 0.5112, 0.7001], ["Lu", 0.7907, 0.3261, 0.8027], ["Lu", 0.426, 0.347, 0.8132], ["Lu", 0.6141, 0.5767, 0.7508], ["O", 0.4915, 0.0125, 0.6594], ["O", 0.1223, 0.7215, 0.8659], ["O", 0.4691, 0.827, 0.8899], ["Lu", 0.6252, 0.6016, 0.8747], ["O", 0.0149, 0.5846, 0.9069], ["O", 0.168, 0.3639, 0.6594], ["Lu", 0.8725, 0.3475, 0.6823], ["O", 0.5625, 0.7416, 0.8409], ["O", 0.6305, 0.5019, 0.9176], ["Lu", 0.634, 0.0004, 0.6857], ["B", 0.5184, 0.6318, 0.8172], ["Lu", 0.9896, 0.9352, 0.8667], ["O", 0.795, 0.4705, 0.7655], ["O", 0.8493, 0.9852, 0.7737], ["Lu", 0.6177, 0.251, 0.8627], ["O", 0.3062, 0.3443, 0.7089], ["O", 0.5591, 0.0406, 0.8445], ["O", 0.6695, 0.3324, 0.9624], ["O", 0.5055, 0.985, 0.9577], ["O", 0.9634, 0.3049, 0.7819], ["Lu", 0.9888, 0.8198, 0.6816], ["O", 0.022, 0.6803, 0.77], ["O", 0.1844, 0.612, 0.8244], ["O", 0.5231, 0.6674, 0.7224], ["O", 0.2452, 0.9631, 0.8267], ["O", 0.8148, 0.2919, 0.8476], ["Lu", 0.0188, 0.15, 0.8101], ["O", 0.4282, 0.1723, 0.7188], ["Lu", 0.1871, 0.4682, 0.7929], ["O", 0.7697, 0.816, 0.8879], ["O", 0.3221, 0.1248, 0.7887], ["O", 0.5585, 0.7054, 0.7871], ["O", 0.0112, 0.7998, 0.9014], ["Lu", 0.5017, 0.8012, 0.934], ["O", 0.3101, 0.1474, 0.6624], ["Lu", 0.82, 0.4977, 0.9338], ["O", 0.8498, 0.6782, 0.9589], ["Lu", 0.4867, 0.336, 0.6822], ["B", 0.8776, 0.6098, 0.7697], ["B", 0.8524, 0.6038, 0.8418], ["O", 0.8372, 0.7939, 0.7142], ["O", 0.8172, 0.6694, 0.6589], ["O", 0.7765, 0.5324, 0.8655], ["O", 0.0752, 0.9693, 0.7942], ["Lu", 0.7728, 0.8133, 0.8077], ["O", 0.3106, 0.6604, 0.9572], ["O", 0.2083, 0.504, 0.8856], ["Lu", 0.1125, 0.7485, 0.8161], ["Lu", 0.8649, 0.851, 0.9319], ["O", 0.6097, 0.573, 0.8211], ["O", 0.8225, 0.1608, 0.6606], ["O", 0.9782, 0.4797, 0.9607], ["Lu", 0.1972, 0.7547, 0.7409], ["O", 0.3368, 0.8461, 0.7799], ["O", 0.6888, 0.8394, 0.9575], ["O", 0.075, 0.3363, 0.8362], ["O", 0.0307, 0.0703, 0.9038], ["Lu", 0.6226, 0.2827, 0.7412], ["Lu", 0.3349, 0.9899, 0.6902], ["B", 0.4018, 0.2796, 0.8873], ["Lu", 0.9006, 0.1812, 0.7444], ["O", 0.6385, 0.4741, 0.7139], ["O", 0.2795, 0.6562, 0.6607], ["O", 0.3752, 0.5295, 0.8214], ["O", 0.0193, 0.5387, 0.6573], ["O", 0.6744, 0.3329, 0.6628], ["O", 0.3473, 0.1536, 0.9598], ["Lu", 0.287, 0.2263, 0.7479], ["Lu", 0.4673, 0.0464, 0.8042], ["O", 0.9098, 0.5457, 0.8234], ["O", 0.2656, 0.5947, 0.7504], ["O", 0.491, 0.375, 0.7666], ["O", 0.0073, 0.9984, 0.6613], ["O", 0.7467, 0.0834, 0.9038], ["Lu", 0.4677, 0.7794, 0.7537], ["Lu", 0.6559, 0.6762, 0.6848], ["O", 0.1406, 0.1335, 0.8455], ["O", 0.7399, 0.195, 0.7165], ["O", 0.7344, 0.2893, 0.9081], ["O", 0.305, 0.297, 0.9023], ["B", 0.1509, 0.6569, 0.6694], ["O", 0.1636, 0.8001, 0.6604], ["Lu", 0.9719, 0.9085, 0.7491], ["O", 0.4358, 0.894, 0.7174], ["B", 0.2103, 0.024, 0.8044], ["O", 0.4394, 0.1829, 0.8957], ["O", 0.1378, 0.64, 0.7009], ["O", 0.0588, 0.1142, 0.732], ["B", 0.5384, 0.535, 0.9315], ["O", 0.4696, 0.3625, 0.8631], ["Lu", 0.6687, 0.9506, 0.8665], ["Lu", 0.1791, 0.1669, 0.9392], ["O", 0.4998, 0.612, 0.9138], ["O", 0.6442, 0.1543, 0.7745], ["O", 0.2185, 0.2941, 0.7861], ["Lu", 0.3418, 0.6717, 0.8586], ["O", 0.1521, 0.3289, 0.9581], ["O", 0.8196, 0.6965, 0.7728], ["O", 0.9606, 0.3083, 0.901], ["O", 0.4901, 0.4971, 0.9593], ["B", 0.8161, 0.2243, 0.9041], ["Lu", 0.0089, 0.4676, 0.8609], ["Lu", 0.1254, 0.2698, 0.8767], ["O", 0.6526, 0.8438, 0.662], ["B", 0.0531, 0.7096, 0.8921], ["O", 0.5764, 0.276, 0.8182], ["Lu", 0.1091, 0.1928, 0.6862], ["Lu", 0.1375, 0.4917, 0.9322], ["O", 0.8998, 0.7452, 0.8359], ["Lu", 0.5265, 0.1663, 0.9367], ["O", 0.8522, 0.9846, 0.8377], ["O", 0.1424, 0.9011, 0.7202], ["O", 0.0137, 0.9963, 0.9621], ["O", 0.493, 0.5088, 0.66]]}, "structure_after_r2scan": {"lattice_angstrom": [[9.567, 5.524, 0.0], [-9.567, 5.524, 0.0], [0.0, 0.0, 45.274]], "sites_fractional": [["Ga", 0.0016, 0.5064, 0.6169], ["Ga", 0.1675, 0.8306, 0.6181], ["Ga", 0.9991, 0.9989, 0.6202], ["Ga", 0.1663, 0.3404, 0.6195], ["Ga", 0.3286, 0.6659, 0.6206], ["Ga", 0.3269, 0.1646, 0.621], ["Ga", 0.498, 0.503, 0.6192], ["Ga", 0.6643, 0.836, 0.6204], ["Ga", 0.4984, 0.003, 0.6188], ["Ga", 0.6682, 0.3325, 0.6213], ["Ga", 0.8286, 0.6642, 0.6183], ["Ga", 0.8319, 0.1651, 0.6192], ["N", 0.1684, 0.6688, 0.6033], ["N", 0.3303, 0.0013, 0.6056], ["N", 0.164, 0.1691, 0.6062], ["N", 0.3332, 0.504, 0.6051], ["N", 0.4962, 0.8334, 0.6063], ["N", 0.4979, 0.332, 0.6072], ["N", 0.6643, 0.67, 0.6051], ["N", 0.8333, 0.999, 0.6058], ["N", 0.6661, 0.1669, 0.6051], ["N", 0.8304, 0.4991, 0.6049], ["N", 0.0004, 0.8328, 0.6057], ["N", 0.9968, 0.3349, 0.6053], ["Ga", 0.1676, 0.6671, 0.5613], ["Ga", 0.3331, 0.0006, 0.5624], ["Ga", 0.1665, 0.1671, 0.5629], ["Ga", 0.3334, 0.5009, 0.5624], ["Ga", 0.4993, 0.8328, 0.563], ["Ga", 0.4999, 0.3329, 0.5634], ["Ga", 0.6661, 0.6674, 0.5624], ["Ga", 0.8333, 0.9997, 0.5627], ["Ga", 0.6669, 0.1673, 0.5624], ["Ga", 0.8323, 0.4994, 0.5622], ["Ga", 0.0002, 0.8335, 0.5625], ["Ga", 0.9995, 0.3331, 0.5623], ["N", 0.0, 0.5, 0.5482], ["N", 0.1667, 0.8333, 0.5482], ["N", 0.0, 0.0, 0.5482], ["N", 0.1667, 0.3333, 0.5482], ["N", 0.3333, 0.6667, 0.5482], ["N", 0.3333, 0.1667, 0.5482], ["N", 0.5, 0.5, 0.5482], ["N", 0.6667, 0.8333, 0.5482], ["N", 0.5, 0.0, 0.5482], ["N", 0.6667, 0.3333, 0.5482], ["N", 0.8333, 0.6667, 0.5482], ["N", 0.8333, 0.1667, 0.5482], ["Ga", 0.0, 0.5, 0.505], ["Ga", 0.1667, 0.8333, 0.505], ["Ga", 0.0, 0.0, 0.505], ["Ga", 0.1667, 0.3333, 0.505], ["Ga", 0.3333, 0.6667, 0.505], ["Ga", 0.3333, 0.1667, 0.505], ["Ga", 0.5, 0.5, 0.505], ["Ga", 0.6667, 0.8333, 0.505], ["Ga", 0.5, 0.0, 0.505], ["Ga", 0.6667, 0.3333, 0.505], ["Ga", 0.8333, 0.6667, 0.505], ["Ga", 0.8333, 0.1667, 0.505], ["N", 0.1667, 0.6667, 0.4909], ["N", 0.3333, 1.0, 0.4909], ["N", 0.1667, 0.1667, 0.4909], ["N", 0.3333, 0.5, 0.4909], ["N", 0.5, 0.8333, 0.4909], ["N", 0.5, 0.3333, 0.4909], ["N", 0.6667, 0.6667, 0.4909], ["N", 0.8333, 1.0, 0.4909], ["N", 0.6667, 0.1667, 0.4909], ["N", 0.8333, 0.5, 0.4909], ["N", 0.0, 0.8333, 0.4909], ["N", 1.0, 0.3333, 0.4909], ["Ga", 0.1667, 0.6667, 0.4476], ["Ga", 0.3333, 1.0, 0.4476], ["Ga", 0.1667, 0.1667, 0.4476], ["Ga", 0.3333, 0.5, 0.4476], ["Ga", 0.5, 0.8333, 0.4476], ["Ga", 0.5, 0.3333, 0.4476], ["Ga", 0.6667, 0.6667, 0.4476], ["Ga", 0.8333, 1.0, 0.4476], ["Ga", 0.6667, 0.1667, 0.4476], ["Ga", 0.8333, 0.5, 0.4476], ["Ga", 0.0, 0.8333, 0.4476], ["Ga", 1.0, 0.3333, 0.4476], ["N", 0.0, 0.5, 0.4335], ["N", 0.1667, 0.8333, 0.4335], ["N", 0.0, 0.0, 0.4335], ["N", 0.1667, 0.3333, 0.4335], ["N", 0.3333, 0.6667, 0.4335], ["N", 0.3333, 0.1667, 0.4335], ["N", 0.5, 0.5, 0.4335], ["N", 0.6667, 0.8333, 0.4335], ["N", 0.5, 0.0, 0.4335], ["N", 0.6667, 0.3333, 0.4335], ["N", 0.8333, 0.6667, 0.4335], ["N", 0.8333, 0.1667, 0.4335], ["Ga", 0.0, 0.5, 0.3903], ["Ga", 0.1667, 0.8333, 0.3903], ["Ga", 0.0, 0.0, 0.3903], ["Ga", 0.1667, 0.3333, 0.3903], ["Ga", 0.3333, 0.6667, 0.3903], ["Ga", 0.3333, 0.1667, 0.3903], ["Ga", 0.5, 0.5, 0.3903], ["Ga", 0.6667, 0.8333, 0.3903], ["Ga", 0.5, 0.0, 0.3903], ["Ga", 0.6667, 0.3333, 0.3903], ["Ga", 0.8333, 0.6667, 0.3903], ["Ga", 0.8333, 0.1667, 0.3903], ["N", 0.1667, 0.6667, 0.3761], ["N", 0.3333, 1.0, 0.3761], ["N", 0.1667, 0.1667, 0.3761], ["N", 0.3333, 0.5, 0.3761], ["N", 0.5, 0.8333, 0.3761], ["N", 0.5, 0.3333, 0.3761], ["N", 0.6667, 0.6667, 0.3761], ["N", 0.8333, 1.0, 0.3761], ["N", 0.6667, 0.1667, 0.3761], ["N", 0.8333, 0.5, 0.3761], ["N", 0.0, 0.8333, 0.3761], ["N", 1.0, 0.3333, 0.3761], ["H", 0.3333, 1.0, 0.3536], ["H", 0.1667, 0.1667, 0.3536], ["H", 0.3333, 0.5, 0.3536], ["H", 0.5, 0.8333, 0.3536], ["H", 0.6667, 0.6667, 0.3536], ["H", 0.6667, 0.1667, 0.3536], ["H", 0.8333, 0.5, 0.3536], ["H", 0.0, 0.8333, 0.3536], ["H", 1.0, 0.3333, 0.3536], ["Ga", 0.9954, 0.4967, 0.0], ["Ga", 0.1671, 0.8321, 0.0069], ["Ga", 0.0057, 0.0015, 0.0014], ["Ga", 0.1691, 0.3347, 0.9986], ["Ga", 0.3325, 0.6635, 0.9975], ["Ga", 0.3405, 0.1669, 0.9997], ["Ga", 0.5027, 0.5002, 0.9986], ["Ga", 0.6715, 0.8313, 0.9976], ["Ga", 0.5019, 0.9928, 0.9981], ["Ga", 0.6686, 0.336, 0.0016], ["Ga", 0.8352, 0.667, 0.9988], ["Ga", 0.8345, 0.1663, 0.0069], ["N", 0.1666, 0.6638, 0.0139], ["N", 0.3377, 0.9976, 0.0142], ["N", 0.1734, 0.1701, 0.014], ["N", 0.3344, 0.5001, 0.0133], ["N", 0.502, 0.8284, 0.0129], ["N", 0.5011, 0.3344, 0.0148], ["N", 0.6693, 0.6666, 0.0137], ["N", 0.8356, 0.9991, 0.0143], ["N", 0.6651, 0.163, 0.0144], ["N", 0.8347, 0.5021, 0.0152], ["N", 0.0011, 0.8326, 0.0154], ["N", 0.0023, 0.3329, 0.0147], ["Ga", 0.1673, 0.6648, 0.0576], ["Ga", 0.3355, 0.0015, 0.0577], ["Ga", 0.1684, 0.1683, 0.0569], ["Ga", 0.334, 0.5002, 0.0563], ["Ga", 0.5003, 0.8321, 0.0561], ["Ga", 0.4998, 0.3344, 0.0572], ["Ga", 0.6665, 0.6662, 0.0565], ["Ga", 0.8328, 0.9978, 0.0578], ["Ga", 0.6648, 0.1661, 0.0578], ["Ga", 0.8335, 0.501, 0.0574], ["Ga", 0.9983, 0.8324, 0.0583], ["Ga", 0.0022, 0.3347, 0.058], ["N", 0.0, 0.5, 0.0715], ["N", 0.1667, 0.8333, 0.0715], ["N", 0.0, 0.0, 0.0715], ["N", 0.1667, 0.3333, 0.0715], ["N", 0.3333, 0.6667, 0.0715], ["N", 0.3333, 0.1667, 0.0715], ["N", 0.5, 0.5, 0.0715], ["N", 0.6667, 0.8333, 0.0715], ["N", 0.5, 0.0, 0.0715], ["N", 0.6667, 0.3333, 0.0715], ["N", 0.8333, 0.6667, 0.0715], ["N", 0.8333, 0.1667, 0.0715], ["Ga", 0.0, 0.5, 0.1147], ["Ga", 0.1667, 0.8333, 0.1147], ["Ga", 0.0, 0.0, 0.1147], ["Ga", 0.1667, 0.3333, 0.1147], ["Ga", 0.3333, 0.6667, 0.1147], ["Ga", 0.3333, 0.1667, 0.1147], ["Ga", 0.5, 0.5, 0.1147], ["Ga", 0.6667, 0.8333, 0.1147], ["Ga", 0.5, 0.0, 0.1147], ["Ga", 0.6667, 0.3333, 0.1147], ["Ga", 0.8333, 0.6667, 0.1147], ["Ga", 0.8333, 0.1667, 0.1147], ["N", 0.1667, 0.6667, 0.1289], ["N", 0.3333, 1.0, 0.1289], ["N", 0.1667, 0.1667, 0.1289], ["N", 0.3333, 0.5, 0.1289], ["N", 0.5, 0.8333, 0.1289], ["N", 0.5, 0.3333, 0.1289], ["N", 0.6667, 0.6667, 0.1289], ["N", 0.8333, 1.0, 0.1289], ["N", 0.6667, 0.1667, 0.1289], ["N", 0.8333, 0.5, 0.1289], ["N", 0.0, 0.8333, 0.1289], ["N", 1.0, 0.3333, 0.1289], ["Ga", 0.1667, 0.6667, 0.1721], ["Ga", 0.3333, 1.0, 0.1721], ["Ga", 0.1667, 0.1667, 0.1721], ["Ga", 0.3333, 0.5, 0.1721], ["Ga", 0.5, 0.8333, 0.1721], ["Ga", 0.5, 0.3333, 0.1721], ["Ga", 0.6667, 0.6667, 0.1721], ["Ga", 0.8333, 1.0, 0.1721], ["Ga", 0.6667, 0.1667, 0.1721], ["Ga", 0.8333, 0.5, 0.1721], ["Ga", 0.0, 0.8333, 0.1721], ["Ga", 1.0, 0.3333, 0.1721], ["N", 0.0, 0.5, 0.1862], ["N", 0.1667, 0.8333, 0.1862], ["N", 0.0, 0.0, 0.1862], ["N", 0.1667, 0.3333, 0.1862], ["N", 0.3333, 0.6667, 0.1862], ["N", 0.3333, 0.1667, 0.1862], ["N", 0.5, 0.5, 0.1862], ["N", 0.6667, 0.8333, 0.1862], ["N", 0.5, 0.0, 0.1862], ["N", 0.6667, 0.3333, 0.1862], ["N", 0.8333, 0.6667, 0.1862], ["N", 0.8333, 0.1667, 0.1862], ["Ga", 0.0, 0.5, 0.2295], ["Ga", 0.1667, 0.8333, 0.2295], ["Ga", 0.0, 0.0, 0.2295], ["Ga", 0.1667, 0.3333, 0.2295], ["Ga", 0.3333, 0.6667, 0.2295], ["Ga", 0.3333, 0.1667, 0.2295], ["Ga", 0.5, 0.5, 0.2295], ["Ga", 0.6667, 0.8333, 0.2295], ["Ga", 0.5, 0.0, 0.2295], ["Ga", 0.6667, 0.3333, 0.2295], ["Ga", 0.8333, 0.6667, 0.2295], ["Ga", 0.8333, 0.1667, 0.2295], ["N", 0.1667, 0.6667, 0.2436], ["N", 0.3333, 1.0, 0.2436], ["N", 0.1667, 0.1667, 0.2436], ["N", 0.3333, 0.5, 0.2436], ["N", 0.5, 0.8333, 0.2436], ["N", 0.5, 0.3333, 0.2436], ["N", 0.6667, 0.6667, 0.2436], ["N", 0.8333, 1.0, 0.2436], ["N", 0.6667, 0.1667, 0.2436], ["N", 0.8333, 0.5, 0.2436], ["N", 0.0, 0.8333, 0.2436], ["N", 1.0, 0.3333, 0.2436], ["H", 0.3333, 1.0, 0.2661], ["H", 0.1667, 0.1667, 0.2661], ["H", 0.3333, 0.5, 0.2661], ["H", 0.5, 0.8333, 0.2661], ["H", 0.6667, 0.6667, 0.2661], ["H", 0.6667, 0.1667, 0.2661], ["H", 0.8333, 0.5, 0.2661], ["H", 0.0, 0.8333, 0.2661], ["H", 1.0, 0.3333, 0.2661], ["O", 0.0385, 0.335, 0.7101], ["Lu", 0.252, 0.508, 0.7004], ["Lu", 0.8035, 0.3322, 0.8027], ["Lu", 0.4383, 0.3542, 0.8129], ["Lu", 0.6322, 0.5843, 0.7505], ["O", 0.4952, 0.015, 0.6593], ["O", 0.1171, 0.7269, 0.8658], ["O", 0.4775, 0.8312, 0.8893], ["Lu", 0.6371, 0.6076, 0.8739], ["O", 0.0214, 0.589, 0.9073], ["O", 0.165, 0.3574, 0.6592], ["Lu", 0.8785, 0.3462, 0.6819], ["O", 0.5765, 0.7474, 0.8407], ["O", 0.6379, 0.5067, 0.9175], ["Lu", 0.636, 0.001, 0.686], ["B", 0.531, 0.6371, 0.8168], ["Lu", 0.9993, 0.9398, 0.8667], ["O", 0.8072, 0.4764, 0.7653], ["O", 0.8602, 0.9909, 0.7732], ["Lu", 0.6261, 0.2559, 0.8624], ["O", 0.3175, 0.351, 0.7084], ["O", 0.5709, 0.0471, 0.8442], ["O", 0.6729, 0.3335, 0.9622], ["O", 0.509, 0.9851, 0.9578], ["O", 0.9756, 0.3104, 0.7817], ["Lu", 0.9935, 0.8129, 0.6821], ["O", 0.0353, 0.6836, 0.7706], ["O", 0.1992, 0.6221, 0.8253], ["O", 0.5397, 0.6766, 0.7227], ["O", 0.2592, 0.9721, 0.8262], ["O", 0.8245, 0.2988, 0.8477], ["Lu", 0.0307, 0.1562, 0.81], ["O", 0.4376, 0.1781, 0.7187], ["Lu", 0.197, 0.475, 0.7932], ["O", 0.7766, 0.8217, 0.8879], ["O", 0.3363, 0.1305, 0.7875], ["O", 0.5696, 0.7099, 0.787], ["O", 0.0133, 0.8028, 0.9029], ["Lu", 0.5057, 0.8008, 0.9333], ["O", 0.3132, 0.1533, 0.6627], ["Lu", 0.8241, 0.5004, 0.9335], ["O", 0.8546, 0.6808, 0.9591], ["Lu", 0.4988, 0.342, 0.6824], ["B", 0.8912, 0.6155, 0.7705], ["B", 0.8621, 0.6091, 0.8415], ["O", 0.8439, 0.7904, 0.7148], ["O", 0.8208, 0.6719, 0.6583], ["O", 0.7861, 0.5363, 0.8653], ["O", 0.0896, 0.9767, 0.7933], ["Lu", 0.7827, 0.8198, 0.8076], ["O", 0.3143, 0.6626, 0.957], ["O", 0.2156, 0.5076, 0.8859], ["Lu", 0.1249, 0.7569, 0.8166], ["Lu", 0.8718, 0.8559, 0.9315], ["O", 0.6203, 0.5765, 0.8209], ["O", 0.8231, 0.1595, 0.66], ["O", 0.9801, 0.4789, 0.9607], ["Lu", 0.2073, 0.7588, 0.7413], ["O", 0.3498, 0.852, 0.7794], ["O", 0.6923, 0.8413, 0.9575], ["O", 0.086, 0.3442, 0.836], ["O", 0.0362, 0.0724, 0.904], ["Lu", 0.6322, 0.2875, 0.7415], ["Lu", 0.3407, 0.9945, 0.6908], ["B", 0.4088, 0.2833, 0.887], ["Lu", 0.9093, 0.1854, 0.7442], ["O", 0.6508, 0.4772, 0.7136], ["O", 0.2812, 0.6531, 0.6606], ["O", 0.387, 0.5355, 0.8211], ["O", 0.0223, 0.5418, 0.6573], ["O", 0.6801, 0.3344, 0.6618], ["O", 0.3527, 0.154, 0.9596], ["Lu", 0.2984, 0.235, 0.748], ["Lu", 0.4803, 0.0519, 0.8038], ["O", 0.92, 0.5524, 0.8228], ["O", 0.2753, 0.5986, 0.7498], ["O", 0.5032, 0.3832, 0.7661], ["O", 0.0145, 0.9929, 0.6611], ["O", 0.7529, 0.0869, 0.9043], ["Lu", 0.4782, 0.7822, 0.7538], ["Lu", 0.662, 0.6816, 0.6847], ["O", 0.1491, 0.1384, 0.8457], ["O", 0.7464, 0.1971, 0.716], ["O", 0.7417, 0.2934, 0.9082], ["O", 0.3108, 0.2995, 0.9019], ["B", 0.1558, 0.6589, 0.6694], ["O", 0.1714, 0.8031, 0.66], ["Lu", 0.9831, 0.9138, 0.7489], ["O", 0.4425, 0.8972, 0.7169], ["B", 0.2246, 0.0304, 0.8034], ["O", 0.4456, 0.186, 0.8955], ["O", 0.1427, 0.6448, 0.7009], ["O", 0.0692, 0.1194, 0.7313], ["B", 0.544, 0.5382, 0.931], ["O", 0.4781, 0.367, 0.8631], ["Lu", 0.6787, 0.9559, 0.8663], ["Lu", 0.1856, 0.1702, 0.9389], ["O", 0.5054, 0.6145, 0.9131], ["O", 0.6588, 0.16, 0.7743], ["O", 0.2308, 0.3015, 0.7863], ["Lu", 0.356, 0.6699, 0.8585], ["O", 0.1556, 0.3303, 0.958], ["O", 0.8349, 0.7035, 0.7734], ["O", 0.9674, 0.3116, 0.9014], ["O", 0.494, 0.4999, 0.9589], ["B", 0.823, 0.2279, 0.9046], ["Lu", 0.0173, 0.4748, 0.861], ["Lu", 0.1309, 0.2737, 0.8767], ["O", 0.656, 0.8462, 0.6615], ["B", 0.0541, 0.7131, 0.8926], ["O", 0.5885, 0.282, 0.8177], ["Lu", 0.1276, 0.1895, 0.6853], ["Lu", 0.1403, 0.4936, 0.9319], ["O", 0.9056, 0.7498, 0.836], ["Lu", 0.533, 0.1666, 0.9361], ["O", 0.863, 0.9915, 0.8377], ["O", 0.1509, 0.9045, 0.7201], ["O", 0.0211, 0.9993, 0.9622], ["O", 0.5008, 0.512, 0.6597]]}, "definitions": "The barrier for holes is the channel's valence edge less the insulator's, and that for electrons is the insulator's conduction edge less the channel's. By our own rule, the glass's valence edge passes over one filled level for every 20 anions, which in oxides usually puts it 0.2 to 0.7 eV under the highest, and with nitrogen can put it further. Its conduction edge passes over up to as many empty levels that are spread over fewer than ten atoms.", "run_times": ["r²SCAN and HSE06 on the channel's crystal (4 atoms): 11 s on 16 vCPUs (Intel Xeon).", "melt, quench and vibrations of the glass with PET-MAD, 6 runs (100 atoms): 1,889 to 2,321 s each on 4 vCPUs (AMD EPYC).", "r²SCAN relaxation of the glass in the DFT code, 6 runs (100 atoms): 210 to 1,220 s each on 16 vCPUs (AMD EPYC, Intel Xeon).", "levels of the glass in the DFT code, once with HSE06 and twice with dielectric-dependent PBE0, 6 runs (100 atoms): 489 to 1,561 s each on 16 vCPUs (Intel Xeon).", "melt and quench of the insulator on the channel with PET-MAD, 10 runs (287 atoms): 916 to 2,690 s each on 16 vCPUs (AMD EPYC, Intel Xeon).", "r²SCAN relaxation of the stack in the DFT code, 10 runs (377 atoms): 403 to 1,045 s each on 16 vCPUs (Intel Xeon)."]}